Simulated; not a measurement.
{"formula": "Pb3(AsO4)Br3", "space_group": "R3m", "property": "effective masses", "method": {"name": "r²SCAN+rVV10 without spin–orbit coupling or phonons, as the bare bands' conductivity masses, averaged over each edge's carriers at 300 K", "program": "The DFT code and BoltzTraP2 26.3.1"}, "notes": ["A carrier's mass is the harmonic mean over directions.", "The distance to the next band is the least at one k-point, among the states within 0.1 eV of the edge.", "Spin–orbit coupling on its heavy atoms can change the masses markedly.", "Coordinates of k are in the reciprocal axes of the conventional cell.", "The remaining notes are on the crystal's structure and ground state.", "The gap in r²SCAN+rVV10 is typically 20 to 30% too narrow, by our tests.", "With spin–orbit coupling a gap in r²SCAN+rVV10 is usually too narrow, so it needn't be nearer the real one than the gap without."], "caution": "Some of these results are doubtful; see the notes after them.", "structure": {"cell": {"a": 14.531, "c": 4.674}, "sites": [["Pb", "9b", 0.1004, 0.8996, 0], ["As", "3a", 0, 0, 0.4568], ["O", "3a", 0, 0, 0.0863], ["O", "9b", 0.065, 0.935, 0.5401], ["Br", "9b", 0.1984, 0.8016, 0.5953]], "relaxed_in": "r²SCAN+rVV10", "starting_structure": "a calculated one, made by putting other elements into a structure from the Materials Project or the Crystallography Open Database and relaxing it with the learned potential PET-OMat"}, "values": {"electron_mass_mₑ": 1.4, "electron_masses_by_direction_mₑ": {"in the ab plane": 1.2, "along c": 1.8}, "electron_density_of_states_mass_mₑ": 4.0, "effective_density_of_conduction_states_at_300_K_per_cm3": 2e+20, "conduction_bottom_at": "zone-boundary point k = (0.5, 0.5, 0)", "distance_to_the_next_conduction_band_eV": 0.0, "hole_mass_mₑ": 3.3, "hole_masses_by_direction_mₑ": {"in the ab plane": 6.9, "along c": 1.6}, "hole_density_of_states_mass_mₑ": 7.3, "effective_density_of_valence_states_at_300_K_per_cm3": 5e+20, "valence_top_at": "near k = (0, 0.25, 0.45)", "distance_to_the_next_valence_band_eV": 0.0}, "ground_state": {"method": "r²SCAN+rVV10", "program": "dft", "energy_above_hull_meV_per_atom": 37, "magnetic_order": "none"}, "notes_on_the_results": {"on_the_method": {"known_error": "We have no test on bands as narrow as its holes', whose masses depend strongly on the functional, and whose real carriers often hop as small polarons."}}, "run_times": {"this_property": ["r²SCAN+rVV10 single point with band energies, 2 runs (11 atoms, 45 k-points): 5 s (bands at 2 k-points) and 11 s (bands at 36 k-points) on 4 vCPUs (AMD EPYC).", "r²SCAN+rVV10 single point with band energies, 5 runs (11 atoms, 45 k-points): from 10 s (bands at 252 k-points) to 30 s (bands at 320 k-points) on 16 vCPUs, summing to 1.8 min.", "BoltzTraP2, band interpolation and Boltzmann transport (11 atoms, 6 bands, 517 irreducible k-points): 12 s on 4 vCPUs (Intel Xeon).", "Together these used 30 vCPU-minutes."]}}